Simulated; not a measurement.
{"formula": "Co2MnSi", "space_group": "P4/mmm", "property": "magnetic moments under pressure", "method": {"name": "r²SCAN, from cells of slightly less and more volume with the shape and atoms relaxed, at 0 K", "program": "dft", "known_error": "In our tests of r²SCAN on three strongly magnetic metals, the net moment's fall with pressure was within 12% of the measured one in two of them, but three times too small in YFe₂, and in 29 crystals whose d ln m/d ln V was 1 or more, another meta-GGA found no magnetic order in half, and typically differed by a factor of two in the rest."}, "notes": ["The remaining notes are on the crystal's structure and ground state.", "r²SCAN puts the magnetic metals Cr, Fe and Co too low in energy beside many of their compounds, so one that has been made can seem unstable, most of all where that element is among its competing phases.", "r²SCAN can give a metal moments that are too large, or that the real one lacks, and can choose the wrong order."], "values": {"log_moment_slope_with_log_volume": 0.31, "hydrostatic_bulk_modulus_GPa": 231}, "structure": {"cell": {"a": 3.9, "c": 2.881}, "sites": [["Co", "2e", 0, 0.5, 0.5], ["Mn", "1a", 0, 0, 0], ["Si", "1c", 0.5, 0.5, 0]], "relaxed_in": "r²SCAN", "starting_structure": "a calculated one from the Open Quantum Materials Database"}, "ground_state": {"method": "r²SCAN", "program": "dft", "energy_above_hull_meV_per_atom": 77, "magnetic_order": "ferromagnetic"}, "notes_on_the_results": {"notes": ["With 2% less and more volume (steps of 0.02 in ln V), and the shape and atoms relaxed, in the same magnetic order, the pressure changes by +4.84 and −4.41 GPa, which is a bulk modulus of 231 GPa. Each 1% of volume changes a by 0.32% and c by 0.35%.", "The integral of the spin density's size, which is 1.45 μB per atom, changes by −0.61% when squeezed and by +0.62% when stretched, so d ln m/d ln V is 0.31. The net moment doesn't change.", "The remaining notes are on the crystal's structure and ground state.", "The crystal lies 77 meV per atom above another structure of this formula, one from the Materials Project in space group Fm-3m."]}, "run_times": {"this_property": ["r²SCAN relaxation in a fixed cell, 5 runs (4 atoms, 4,608 k-points, spin-polarised, 1 step): 13 to 16 s each on 16 vCPUs (AMD EPYC), summing to 73 s."]}}